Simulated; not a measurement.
{"formula": "Y2MgC", "space_group": "P6_3/mmc", "property": "Bader charges", "method": {"name": "r²SCAN, with Bader's analysis of the density", "program": "our DFT code", "known_error": "In our tests on over 100 crystals, our DFT code's and VASP's mean charges of an element differed by 0.01 e in the median, and by about 0.3 e at most, in perchlorates, where our DFT code's match a calculation with all the electrons."}, "notes": ["A Bader charge is not an oxidation state: in a salt it's usually smaller, and in an alloy it also counts how the atoms share the space.", "Our own script averages the atoms' charges, and gives any maximum of the density on a bond between two like atoms of a non-metal or metalloid to those atoms.", "Electrons between the atoms, as in an electride, count as an atom's unless the density has a maximum there."], "caution": "The crystal's structure or ground state is in some doubt; see the notes after the results.", "values": {"mean_charges_e": {"Y": 1.54, "Mg": -0.73, "C": -2.34}, "mean_basin_volumes_Å3": {"Y": 18.6, "Mg": 38.5, "C": 20.3}}, "structure": {"cell": {"a": 3.585, "c": 17.239}, "sites": [["Y", "4f", "1/3", "2/3", 0.5783], ["Mg", "2c", "1/3", "2/3", 0.25], ["C", "2a", 0, 0, 0]], "relaxed_in": "r²SCAN", "starting_structure": "a calculated one from the Alexandria database"}, "ground_state": {"method": "r²SCAN", "program": "our DFT code", "energy_above_hull_meV_per_atom": 27, "magnetic_order": "antiferromagnetic"}, "notes_on_the_results": {"notes": ["The remaining notes are on the crystal's structure and ground state.", "Only some starts reach its moments, and DFT often gives such a metal moments that the real one lacks, so this one's may not be real."]}, "run_times": {"this_property": ["Our DFT code, r²SCAN single point with Bader charges (8 atoms, 588 k-points, spin-polarised): 21 s on 16 vCPUs (AMD EPYC)."]}}